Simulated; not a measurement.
{"series": "BH2N(C(CH3)(NCH(CH3)2))(CH(CH3)2)* → iPr-amd* + BH2* (iPr-amd is N,N'-diisopropylacetamidinate, C8H17N2), on the clean faces of conductors", "what_changes": "the face", "about": "These values are gathered from the members' own records, and the series may have further members that aren't given here. A pair of members is compared in the methods that have both. The methods disagree on it if two put it in opposite orders, each by more than any stated margin, and it's otherwise too close to tell if one is within that margin. Signs are counted likewise. A percentage is null where the mean size is within the margin. Agreement between methods doesn't show that they're right.", "quantities": [{"quantity": "the reaction's energy, in eV", "methods_and_checks": ["Plane-wave PAW DFT. rev-vdW-DF2 made the structures and vibrations, from starts that learned potentials proposed, and r²SCAN+rVV10, optB88-vdW and RPBE are single points on those structures. optB88-vdW is close kin to rev-vdW-DF2, so their agreement shows little, and RPBE has no dispersion, so it binds large fragments too weakly. A star marks what is adsorbed. Each fragment is alone in its cell on a clean face, where a film that grows is crowded and rough. Energies are electronic, with no zero-point energy unless they say so. Against 9 binding energies of H, O and small molecules on Ru, Rh and Ir, derived from measurements, the mean absolute error was 0.33 eV (29% of the mean size) in rev-vdW-DF2, 0.49 (43%) in r²SCAN+rVV10, 0.33 (29%) in optB88-vdW and 0.29 (25%) in RPBE. In rev-vdW-DF2, all of them were too strong. RPBE's error is mostly that of NH₃ and two alkanes, which it binds too weakly or not at all. In rev-vdW-DF2, 7 differences between them of over 0.2 eV (0.61 on average) were 25% off, and 100% had the right sign. So rev-vdW-DF2 missed our pass mark (0.2 eV and 25%, with differences under 50% off and 85% right in sign). Trends between faces are barely tested. No measured case had a halogen, a precursor or a large ligand, or was on Mo or a compound."], "members": [{"member": "Co(0001)", "rev-vdW-DF2": 0.72, "r²SCAN+rVV10": 0.81, "optB88-vdW": 0.7, "RPBE": 0.74}, {"member": "Cu(111)", "rev-vdW-DF2": 1.1, "r²SCAN+rVV10": 1.01, "optB88-vdW": 1.09, "RPBE": 1.03}], "agreement": {"margin": 0.05, "all methods but RPBE": {"on_each_member's_sign": {"agree": 2, "disagree": 0}, "on_each_pair's_order": {"agree": 1, "disagree": 0}}, "all methods": {"on_each_member's_sign": {"agree": 2, "disagree": 0}, "on_each_pair's_order": {"agree": 1, "disagree": 0}}, "r²SCAN+rVV10 against rev-vdW-DF2": {"on_each_member's_sign": {"agree": 2, "disagree": 0}, "on_each_pair's_order": {"agree": 1, "disagree": 0}, "mean_difference": 0.0, "mean_absolute_difference_as_percent_of_the_mean_size": 9.9, "mean_absolute_difference_in_changes_between_members_as_percent_of_their_mean_size": 47.4}, "optB88-vdW against rev-vdW-DF2": {"on_each_member's_sign": {"agree": 2, "disagree": 0}, "on_each_pair's_order": {"agree": 1, "disagree": 0}, "mean_difference": -0.015, "mean_absolute_difference_as_percent_of_the_mean_size": 1.6, "mean_absolute_difference_in_changes_between_members_as_percent_of_their_mean_size": 2.6}, "RPBE against rev-vdW-DF2": {"on_each_member's_sign": {"agree": 2, "disagree": 0}, "on_each_pair's_order": {"agree": 1, "disagree": 0}, "mean_difference": -0.025, "mean_absolute_difference_as_percent_of_the_mean_size": 4.9, "mean_absolute_difference_in_changes_between_members_as_percent_of_their_mean_size": 23.7}}}, {"quantity": "the barrier, as the rise from the reactants to the highest of them, the top and the products, in eV", "methods_and_checks": ["Plane-wave PAW DFT. rev-vdW-DF2 made the structures and vibrations, from starts that learned potentials proposed, and r²SCAN+rVV10, optB88-vdW and RPBE are single points on those structures. optB88-vdW is close kin to rev-vdW-DF2, so their agreement shows little, and RPBE has no dispersion, so it binds large fragments too weakly. A star marks what is adsorbed. Each fragment is alone in its cell on a clean face, where a film that grows is crowded and rough. Energies are electronic, with no zero-point energy unless they say so. Against 15 barriers of small molecules on Ru, Rh, Ir and NiAl, derived from measurements (three are those of functionals that match molecular beams, one of them RPBE), the mean absolute error was 0.41 eV (46% of the mean size) in rev-vdW-DF2, 0.50 (55%) in r²SCAN+rVV10, 0.35 (39%) in optB88-vdW and 0.16 (18%) in RPBE. On average rev-vdW-DF2 put the 7 from the gas 0.56 eV (77%) too low, the 5 splittings on the surface 0.29 eV (31%) too low and the 3 recombinations 0.28 eV (22%) too high. In rev-vdW-DF2, 29 differences between them of over 0.2 eV (0.87 on average) were 58% off, and 86% had the right sign. So rev-vdW-DF2 missed our pass mark (0.2 eV and 25%, with differences under 50% off and 85% right in sign). RPBE met it. Trends between faces are barely tested. No measured case had a halogen, a precursor or a large ligand, or was on Mo or a silicide."], "members": [{"member": "Co(0001)", "rev-vdW-DF2": 1.0, "r²SCAN+rVV10": 1.08, "optB88-vdW": 0.96, "RPBE": 1.03}, {"member": "Cu(111)", "rev-vdW-DF2": 1.21, "r²SCAN+rVV10": 1.15, "optB88-vdW": 1.18, "RPBE": 1.34}], "agreement": {"margin": 0.05, "all methods but RPBE": {"on_each_member's_sign": {"agree": 2, "disagree": 0}, "on_each_pair's_order": {"agree": 1, "disagree": 0}}, "all methods": {"on_each_member's_sign": {"agree": 2, "disagree": 0}, "on_each_pair's_order": {"agree": 1, "disagree": 0}}, "r²SCAN+rVV10 against rev-vdW-DF2": {"on_each_member's_sign": {"agree": 2, "disagree": 0}, "on_each_pair's_order": {"agree": 1, "disagree": 0}, "mean_difference": 0.01, "mean_absolute_difference_as_percent_of_the_mean_size": 6.3, "mean_absolute_difference_in_changes_between_members_as_percent_of_their_mean_size": 66.7}, "optB88-vdW against rev-vdW-DF2": {"on_each_member's_sign": {"agree": 2, "disagree": 0}, "on_each_pair's_order": {"agree": 1, "disagree": 0}, "mean_difference": -0.035, "mean_absolute_difference_as_percent_of_the_mean_size": 3.2, "mean_absolute_difference_in_changes_between_members_as_percent_of_their_mean_size": 4.8}, "RPBE against rev-vdW-DF2": {"on_each_member's_sign": {"agree": 2, "disagree": 0}, "on_each_pair's_order": {"agree": 1, "disagree": 0}, "mean_difference": 0.08, "mean_absolute_difference_as_percent_of_the_mean_size": 7.2, "mean_absolute_difference_in_changes_between_members_as_percent_of_their_mean_size": 47.6}}}]}